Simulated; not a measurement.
{"formula": "Y2Ru2In", "space_group": "Immm", "property": "surface energy and work function", "of": {"face": "(0 1 1)", "terminations": ["In, with YRu at 1.39 Å beneath it as cut", "YRu, with YRu at 1.99 Å beneath it as cut"]}, "method": {"name": "r²SCAN on a slab", "program": "dft", "known_error": "In our r²SCAN tests, work functions were 0.2 eV too low on average and up to 0.7 (37 faces of 16 crystals), and five elements' mean surface energies within 21% of measurement; compounds' are untested."}, "notes": ["The surface stress is rough: in our test on one face of a metal, it went from 0.8 to 1.9 N/m with the mesh and the thickness.", "The cut breaks 17.8 Y–In (3.29 to 3.38 Å), 8.9 Ru–In (2.78 Å), 8.9 Y–Ru (2.96 Å) and 8.9 Y–Y (3.71 Å) bonds per nm², for the two new faces together.", "The slab's two sides differ, so its energy and stress are their means, and any pair of numbers is in the order of the terminations.", "The slab is bare and stoichiometric. A learned potential (PET-OMat) chose its cut and starting positions, from which r²SCAN relaxed it, with its middle held. A reconstruction may have been missed, and no other thickness was tried."], "structure": {"cell": {"a": 4.43, "b": 5.788, "c": 8.357}, "sites": [["Y", "4i", 0, 0, 0.2919], ["Ru", "4g", 0, 0.2909, 0], ["In", "2b", 0, 0.5, 0.5]], "relaxed_in": "r²SCAN", "starting_structure": "a calculated one from the Open Quantum Materials Database", "slab": {"atoms": 15, "thickness_A": 14.3, "surface_cell": {"a": 4.43, "b": 5.54, "gamma": 66.5}}}, "values": {"mean_surface_energy_J_per_m2": 1.45, "work_function_eV": [4.09, 3.38], "mean_tensile_surface_stress_averaged_over_directions_N_per_m": 1.2, "outer_atoms_move_out_from_slab_middle_A": [{"In": -0.05}, {"Ru": -0.18, "Y": 0.0}]}, "ground_state": {"method": "r²SCAN", "program": "dft", "energy_above_hull_meV_per_atom": 25, "magnetic_order": "none"}, "notes_on_the_results": {"notes": ["Another cut of this face gives 1.42 J/m²."]}, "run_times": {"this_property": ["The learned potential PET-OMat, first guess at the structure, which DFT may not use (5 atoms): 9 s on 4 vCPUs (AMD EPYC).", "The learned potential PET-OMat, screening and relaxations of candidate slabs, 3 runs (at most 112 atoms): from 23 s (1 face) to 2.3 min (12 faces) on 16 vCPUs, summing to 3.3 min.", "r²SCAN relaxation in a fixed cell, 5 runs (cell with vacuum, 5 steps): from 28 s (20 atoms, 63 k-points) to 3.1 min (40 atoms, 28 k-points) on 16 vCPUs (Intel Xeon), summing to 6.3 min.", "r²SCAN single point, 8 runs: from 27 s (5 atoms, 2,366 k-points) to 1.9 min (40 atoms, 60 k-points, cell with vacuum) on 16 vCPUs (Intel Xeon), summing to 8.5 min.", "r²SCAN single point, 2 runs (5 atoms): 86 s (1,700 k-points) and 3.1 min (2,080 k-points) on 4 vCPUs (Intel Xeon).", "Together these used 5.1 vCPU-hours.", "These runs were for 5 cuts of its faces together."]}}